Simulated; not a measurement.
{"formula": "Ba3P14", "space_group": "P2_1/c", "property": "infrared spectrum", "method": {"name": "r²SCAN, from the harmonic vibrations at Γ and the Born charges", "program": "dft", "known_error": "In our tests of r²SCAN on 200 measured infrared and Raman lines of 41 crystals, half of the frequencies were within 1.6% and nine in ten within 7%, soft ones worst, but no intensity was compared with a measurement."}, "notes": ["By symmetry, the optical modes are 24Ag + 24Bg, seen in Raman spectra alone; and 26Au + 25Bu, seen in infrared spectra alone.", "Only a few kinds of bond are examined in naming a mode's motion, so it may also stretch others.", "The lines are at their harmonic, transverse frequencies. Stability away from Γ wasn't calculated. Intensities are areas, averaged over directions and for a mole of the formula as it's written. A relative one has the largest as 100, and is null where symmetry forbids the line. Brackets give the direction of the field that is absorbed. Only the main shares of the kinetic energy are given.", "The remaining notes are on the crystal's structure and ground state.", "The gap in r²SCAN is typically 20 to 30% too narrow, by our tests."], "caution": "Some of these results are doubtful; see the notes after them.", "values": {"infrared_active_lines": 51, "strongest_line_cm-1": 96, "its_intensity_km_per_mol": 221, "total_intensity_km_per_mol": 1633, "highest_polar_longitudinal_frequency_cm-1": 465, "lines": [{"frequency_cm-1": 40, "symmetry": "Bu (⊥ b)", "relative_intensity": 20, "raman_active": false, "kinetic_energy": "P 80%, Ba 20%", "motion": "turns P₇ groups"}, {"frequency_cm-1": 41, "symmetry": "Au (∥ b)", "relative_intensity": 1, "raman_active": false, "kinetic_energy": "Ba 83%, P 17%"}, {"frequency_cm-1": 42, "symmetry": "Ag", "relative_intensity": null, "raman_active": true, "kinetic_energy": "Ba 65%, P 35%"}, {"frequency_cm-1": 48, "symmetry": "Bg", "relative_intensity": null, "raman_active": true, "kinetic_energy": "Ba 68%, P 32%"}, {"frequency_cm-1": 49, "symmetry": "Au (∥ b)", "relative_intensity": 0, "raman_active": false, "kinetic_energy": "Ba 66%, P 34%"}, {"frequency_cm-1": 50, "symmetry": "Ag", "relative_intensity": null, "raman_active": true, "kinetic_energy": "Ba 62%, P 38%"}, {"frequency_cm-1": 55, "symmetry": "Bu (⊥ b)", "relative_intensity": 11, "raman_active": false, "kinetic_energy": "Ba 87%"}, {"frequency_cm-1": 57, "symmetry": "Bg", "relative_intensity": null, "raman_active": true, "kinetic_energy": "Ba 52%, P 48%"}, {"frequency_cm-1": 57, "symmetry": "Ag", "relative_intensity": null, "raman_active": true, "kinetic_energy": "Ba 56%, P 44%"}, {"frequency_cm-1": 60, "symmetry": "Au (∥ b)", "relative_intensity": 0, "raman_active": false, "kinetic_energy": "Ba 51%, P 49%"}, {"frequency_cm-1": 61, "symmetry": "Ag", "relative_intensity": null, "raman_active": true, "kinetic_energy": "P 93%"}, {"frequency_cm-1": 63, "symmetry": "Bu (⊥ b)", "relative_intensity": 14, "raman_active": false, "kinetic_energy": "Ba 93%"}, {"frequency_cm-1": 64, "symmetry": "Ag", "relative_intensity": null, "raman_active": true, "kinetic_energy": "Ba 52%, P 48%"}, {"frequency_cm-1": 66, "symmetry": "Au (∥ b)", "relative_intensity": 2, "raman_active": false, "kinetic_energy": "Ba 56%, P 44%"}, {"frequency_cm-1": 70, "symmetry": "Bg", "relative_intensity": null, "raman_active": true, "kinetic_energy": "P 51%, Ba 49%"}, {"frequency_cm-1": 73, "symmetry": "Au (∥ b)", "relative_intensity": 4, "raman_active": false, "kinetic_energy": "P 54%, Ba 46%"}, {"frequency_cm-1": 73, "symmetry": "Bu (⊥ b)", "relative_intensity": 17, "raman_active": false, "kinetic_energy": "Ba 74%, P 26%"}, {"frequency_cm-1": 77, "symmetry": "Au (∥ b)", "relative_intensity": 52, "raman_active": false, "kinetic_energy": "P 66%, Ba 34%"}, {"frequency_cm-1": 77, "symmetry": "Bg", "relative_intensity": null, "raman_active": true, "kinetic_energy": "P 76%, Ba 24%"}, {"frequency_cm-1": 79, "symmetry": "Bu (⊥ b)", "relative_intensity": 7, "raman_active": false, "kinetic_energy": "P 80%, Ba 20%", "motion": "turns P₇ groups"}, {"frequency_cm-1": 80, "symmetry": "Bu (⊥ b)", "relative_intensity": 18, "raman_active": false, "kinetic_energy": "P 56%, Ba 44%"}, {"frequency_cm-1": 84, "symmetry": "Bg", "relative_intensity": null, "raman_active": true, "kinetic_energy": "P 59%, Ba 41%"}, {"frequency_cm-1": 85, "symmetry": "Ag", "relative_intensity": null, "raman_active": true, "kinetic_energy": "P 89%"}, {"frequency_cm-1": 86, "symmetry": "Au (∥ b)", "relative_intensity": 3, "raman_active": false, "kinetic_energy": "P 62%, Ba 38%"}, {"frequency_cm-1": 89, "symmetry": "Bg", "relative_intensity": null, "raman_active": true, "kinetic_energy": "P 55%, Ba 45%"}, {"frequency_cm-1": 92, "symmetry": "Ag", "relative_intensity": null, "raman_active": true, "kinetic_energy": "P 85%"}, {"frequency_cm-1": 93, "symmetry": "Bu (⊥ b)", "relative_intensity": 53, "raman_active": false, "kinetic_energy": "P 51%, Ba 49%"}, {"frequency_cm-1": 93, "symmetry": "Au (∥ b)", "relative_intensity": 0, "raman_active": false, "kinetic_energy": "Ba 72%, P 28%"}, {"frequency_cm-1": 95, "symmetry": "Bg", "relative_intensity": null, "raman_active": true, "kinetic_energy": "P 96%", "motion": "shifts P₇ groups"}, {"frequency_cm-1": 96, "symmetry": "Bu (⊥ b)", "relative_intensity": 100, "raman_active": false, "kinetic_energy": "Ba 55%, P 45%"}, {"frequency_cm-1": 99, "symmetry": "Au (∥ b)", "relative_intensity": 0, "raman_active": false, "kinetic_energy": "Ba 61%, P 39%"}, {"frequency_cm-1": 108, "symmetry": "Ag", "relative_intensity": null, "raman_active": true, "kinetic_energy": "P 81%, Ba 19%"}, {"frequency_cm-1": 113, "symmetry": "Au (∥ b)", "relative_intensity": 84, "raman_active": false, "kinetic_energy": "P 74%, Ba 26%"}, {"frequency_cm-1": 114, "symmetry": "Bg", "relative_intensity": null, "raman_active": true, "kinetic_energy": "P 91%", "motion": "shifts P₇ groups"}, {"frequency_cm-1": 114, "symmetry": "Bu (⊥ b)", "relative_intensity": 14, "raman_active": false, "kinetic_energy": "P 67%, Ba 33%"}, {"frequency_cm-1": 132, "symmetry": "Au (∥ b)", "relative_intensity": 1, "raman_active": false, "kinetic_energy": "P 89%", "motion": "turns P₇ groups"}, {"frequency_cm-1": 135, "symmetry": "Bg", "relative_intensity": null, "raman_active": true, "kinetic_energy": "P 96%", "motion": "turns P₇ groups"}, {"frequency_cm-1": 136, "symmetry": "Ag", "relative_intensity": null, "raman_active": true, "kinetic_energy": "P 92%", "motion": "turns P₇ groups"}, {"frequency_cm-1": 136, "symmetry": "Bu (⊥ b)", "relative_intensity": 0, "raman_active": false, "kinetic_energy": "P 83%, Ba 17%", "motion": "turns P₇ groups"}, {"frequency_cm-1": 226, "symmetry": "Au (∥ b)", "relative_intensity": 1, "raman_active": false, "kinetic_energy": "P 99%", "motion": "bends P₇ groups"}, {"frequency_cm-1": 226, "symmetry": "Bu (⊥ b)", "relative_intensity": 6, "raman_active": false, "kinetic_energy": "P 99%", "motion": "bends P₇ groups"}, {"frequency_cm-1": 227, "symmetry": "Ag", "relative_intensity": null, "raman_active": true, "kinetic_energy": "P 100%", "motion": "bends P₇ groups"}, {"frequency_cm-1": 227, "symmetry": "Bg", "relative_intensity": null, "raman_active": true, "kinetic_energy": "P 100%", "motion": "bends P₇ groups"}, {"frequency_cm-1": 235, "symmetry": "Bu (⊥ b)", "relative_intensity": 87, "raman_active": false, "kinetic_energy": "P 97%", "motion": "bends P₇ groups"}, {"frequency_cm-1": 237, "symmetry": "Au (∥ b)", "relative_intensity": 0, "raman_active": false, "kinetic_energy": "P 99%", "motion": "bends P₇ groups"}, {"frequency_cm-1": 239, "symmetry": "Ag", "relative_intensity": null, "raman_active": true, "kinetic_energy": "P 97%", "motion": "bends P₇ groups"}, {"frequency_cm-1": 239, "symmetry": "Bg", "relative_intensity": null, "raman_active": true, "kinetic_energy": "P 99%", "motion": "bends P₇ groups"}, {"frequency_cm-1": 247, "symmetry": "Bu (⊥ b)", "relative_intensity": 38, "raman_active": false, "kinetic_energy": "P 97%", "motion": "bends P₇ groups"}, {"frequency_cm-1": 247, "symmetry": "Au (∥ b)", "relative_intensity": 29, "raman_active": false, "kinetic_energy": "P 97%", "motion": "bends P₇ groups"}, {"frequency_cm-1": 250, "symmetry": "Ag", "relative_intensity": null, "raman_active": true, "kinetic_energy": "P 99%", "motion": "bends P₇ groups"}, {"frequency_cm-1": 251, "symmetry": "Bg", "relative_intensity": null, "raman_active": true, "kinetic_energy": "P 99%", "motion": "bends P₇ groups"}, {"frequency_cm-1": 282, "symmetry": "Au (∥ b)", "relative_intensity": 7, "raman_active": false, "kinetic_energy": "P 99%", "motion": "bends P₇ groups"}, {"frequency_cm-1": 282, "symmetry": "Bg", "relative_intensity": null, "raman_active": true, "kinetic_energy": "P 100%", "motion": "bends P₇ groups"}, {"frequency_cm-1": 283, "symmetry": "Bu (⊥ b)", "relative_intensity": 5, "raman_active": false, "kinetic_energy": "P 100%", "motion": "bends P₇ groups"}, {"frequency_cm-1": 284, "symmetry": "Ag", "relative_intensity": null, "raman_active": true, "kinetic_energy": "P 100%", "motion": "bends P₇ groups"}, {"frequency_cm-1": 290, "symmetry": "Bu (⊥ b)", "relative_intensity": 4, "raman_active": false, "kinetic_energy": "P 100%", "motion": "bends P₇ groups"}, {"frequency_cm-1": 291, "symmetry": "Ag", "relative_intensity": null, "raman_active": true, "kinetic_energy": "P 100%", "motion": "bends P₇ groups"}, {"frequency_cm-1": 291, "symmetry": "Bg", "relative_intensity": null, "raman_active": true, "kinetic_energy": "P 100%", "motion": "bends P₇ groups"}, {"frequency_cm-1": 292, "symmetry": "Au (∥ b)", "relative_intensity": 1, "raman_active": false, "kinetic_energy": "P 100%", "motion": "bends P₇ groups"}, {"frequency_cm-1": 304, "symmetry": "Bu (⊥ b)", "relative_intensity": 0, "raman_active": false, "kinetic_energy": "P 99%", "motion": "stretches P–P antisymmetrically"}, {"frequency_cm-1": 304, "symmetry": "Au (∥ b)", "relative_intensity": 0, "raman_active": false, "kinetic_energy": "P 100%", "motion": "stretches P–P antisymmetrically"}, {"frequency_cm-1": 306, "symmetry": "Ag", "relative_intensity": null, "raman_active": true, "kinetic_energy": "P 100%", "motion": "stretches P–P antisymmetrically"}, {"frequency_cm-1": 306, "symmetry": "Bg", "relative_intensity": null, "raman_active": true, "kinetic_energy": "P 100%", "motion": "stretches P–P antisymmetrically"}, {"frequency_cm-1": 318, "symmetry": "Bu (⊥ b)", "relative_intensity": 0, "raman_active": false, "kinetic_energy": "P 100%", "motion": "bends P₇ groups"}, {"frequency_cm-1": 319, "symmetry": "Ag", "relative_intensity": null, "raman_active": true, "kinetic_energy": "P 100%", "motion": "bends P₇ groups"}, {"frequency_cm-1": 319, "symmetry": "Bg", "relative_intensity": null, "raman_active": true, "kinetic_energy": "P 100%", "motion": "bends P₇ groups"}, {"frequency_cm-1": 320, "symmetry": "Au (∥ b)", "relative_intensity": 0, "raman_active": false, "kinetic_energy": "P 100%", "motion": "bends P₇ groups"}, {"frequency_cm-1": 330, "symmetry": "Ag", "relative_intensity": null, "raman_active": true, "kinetic_energy": "P 100%", "motion": "stretches P–P"}, {"frequency_cm-1": 330, "symmetry": "Bg", "relative_intensity": null, "raman_active": true, "kinetic_energy": "P 100%", "motion": "stretches P–P"}, {"frequency_cm-1": 332, "symmetry": "Au (∥ b)", "relative_intensity": 0, "raman_active": false, "kinetic_energy": "P 100%", "motion": "stretches P–P"}, {"frequency_cm-1": 332, "symmetry": "Bu (⊥ b)", "relative_intensity": 8, "raman_active": false, "kinetic_energy": "P 100%", "motion": "stretches P–P"}, {"frequency_cm-1": 387, "symmetry": "Au (∥ b)", "relative_intensity": 9, "raman_active": false, "kinetic_energy": "P 100%", "motion": "stretches P–P"}, {"frequency_cm-1": 387, "symmetry": "Bu (⊥ b)", "relative_intensity": 1, "raman_active": false, "kinetic_energy": "P 100%", "motion": "stretches P–P"}, {"frequency_cm-1": 387, "symmetry": "Ag", "relative_intensity": null, "raman_active": true, "kinetic_energy": "P 100%", "motion": "stretches P–P"}, {"frequency_cm-1": 388, "symmetry": "Bg", "relative_intensity": null, "raman_active": true, "kinetic_energy": "P 100%", "motion": "stretches P–P"}, {"frequency_cm-1": 410, "symmetry": "Bu (⊥ b)", "relative_intensity": 41, "raman_active": false, "kinetic_energy": "P 100%", "motion": "stretches P–P antisymmetrically"}, {"frequency_cm-1": 410, "symmetry": "Au (∥ b)", "relative_intensity": 14, "raman_active": false, "kinetic_energy": "P 100%", "motion": "stretches P–P antisymmetrically"}, {"frequency_cm-1": 411, "symmetry": "Ag", "relative_intensity": null, "raman_active": true, "kinetic_energy": "P 100%", "motion": "stretches P–P antisymmetrically"}, {"frequency_cm-1": 411, "symmetry": "Bg", "relative_intensity": null, "raman_active": true, "kinetic_energy": "P 100%", "motion": "stretches P–P antisymmetrically"}, {"frequency_cm-1": 416, "symmetry": "Au (∥ b)", "relative_intensity": 12, "raman_active": false, "kinetic_energy": "P 100%", "motion": "stretches P–P antisymmetrically"}, {"frequency_cm-1": 417, "symmetry": "Bg", "relative_intensity": null, "raman_active": true, "kinetic_energy": "P 100%", "motion": "stretches P–P antisymmetrically"}, {"frequency_cm-1": 420, "symmetry": "Bu (⊥ b)", "relative_intensity": 15, "raman_active": false, "kinetic_energy": "P 100%", "motion": "stretches P–P antisymmetrically"}, {"frequency_cm-1": 420, "symmetry": "Ag", "relative_intensity": null, "raman_active": true, "kinetic_energy": "P 100%", "motion": "stretches P–P antisymmetrically"}, {"frequency_cm-1": 432, "symmetry": "Bu (⊥ b)", "relative_intensity": 4, "raman_active": false, "kinetic_energy": "P 100%", "motion": "stretches P–P"}, {"frequency_cm-1": 432, "symmetry": "Au (∥ b)", "relative_intensity": 0, "raman_active": false, "kinetic_energy": "P 100%", "motion": "stretches P–P symmetrically"}, {"frequency_cm-1": 433, "symmetry": "Ag", "relative_intensity": null, "raman_active": true, "kinetic_energy": "P 100%", "motion": "stretches P–P symmetrically"}, {"frequency_cm-1": 433, "symmetry": "Bg", "relative_intensity": null, "raman_active": true, "kinetic_energy": "P 100%", "motion": "stretches P–P symmetrically"}, {"frequency_cm-1": 446, "symmetry": "Au (∥ b)", "relative_intensity": 21, "raman_active": false, "kinetic_energy": "P 100%", "motion": "stretches P–P"}, {"frequency_cm-1": 446, "symmetry": "Bu (⊥ b)", "relative_intensity": 8, "raman_active": false, "kinetic_energy": "P 100%", "motion": "stretches P–P"}, {"frequency_cm-1": 448, "symmetry": "Ag", "relative_intensity": null, "raman_active": true, "kinetic_energy": "P 100%", "motion": "stretches P–P"}, {"frequency_cm-1": 449, "symmetry": "Bg", "relative_intensity": null, "raman_active": true, "kinetic_energy": "P 100%", "motion": "stretches P–P"}, {"frequency_cm-1": 458, "symmetry": "Au (∥ b)", "relative_intensity": 0, "raman_active": false, "kinetic_energy": "P 100%", "motion": "stretches P–P"}, {"frequency_cm-1": 460, "symmetry": "Bg", "relative_intensity": null, "raman_active": true, "kinetic_energy": "P 100%", "motion": "stretches P–P"}, {"frequency_cm-1": 460, "symmetry": "Bu (⊥ b)", "relative_intensity": 7, "raman_active": false, "kinetic_energy": "P 100%", "motion": "stretches P–P"}, {"frequency_cm-1": 461, "symmetry": "Ag", "relative_intensity": null, "raman_active": true, "kinetic_energy": "P 100%", "motion": "stretches P–P"}, {"frequency_cm-1": 462, "symmetry": "Au (∥ b)", "relative_intensity": 9, "raman_active": false, "kinetic_energy": "P 100%", "motion": "stretches P–P"}, {"frequency_cm-1": 464, "symmetry": "Bg", "relative_intensity": null, "raman_active": true, "kinetic_energy": "P 100%", "motion": "stretches P–P"}, {"frequency_cm-1": 464, "symmetry": "Bu (⊥ b)", "relative_intensity": 4, "raman_active": false, "kinetic_energy": "P 100%", "motion": "stretches P–P"}, {"frequency_cm-1": 466, "symmetry": "Ag", "relative_intensity": null, "raman_active": true, "kinetic_energy": "P 100%", "motion": "stretches P–P"}]}, "structure": {"cell": {"a": 6.563, "b": 13.136, "c": 12.097, "beta": 122.28}, "sites": [["Ba", "2a", 0, 0, 0], ["Ba", "4e", 0.1783, 0.1518, 0.3841], ["P", "4e", 0.0534, 0.1512, 0.6494], ["P", "4e", 0.263, 0.2247, 0.1431], ["P", "4e", 0.2807, 0.011, 0.686], ["P", "4e", 0.296, 0.0864, 0.8557], ["P", "4e", 0.3732, 0.7141, 0.7258], ["P", "4e", 0.3884, 0.6815, 0.5525], ["P", "4e", 0.4083, 0.5632, 0.8142]], "relaxed_in": "r²SCAN", "starting_structure": "a measured one from the Crystallography Open Database"}, "ground_state": {"method": "r²SCAN", "program": "dft", "energy_above_hull_meV_per_atom": 0, "magnetic_order": "none"}, "notes_on_the_results": {"notes": ["The second strongest line, at 235 cm⁻¹, is 87% as strong as the strongest, so a small error could make them change places.", "The Born charges, as means over directions and each element's atoms, are 2.93 for Ba and −0.63 for P. A line's dipole needn't follow from the mean Born charges, since their principal values run from 2.27 to 3.84 for Ba and from −1.58 to 0.69 for P."]}, "run_times": {"this_property": ["r²SCAN DFPT Γ-point phonons, permittivity and Born charges with their ground state (34 atoms, 16 k-points, further k-points of its own for the field's response): 4.2 min on 16 vCPUs (AMD EPYC).", "r²SCAN DFPT Γ-point phonons with their ground state (34 atoms, 84 k-points): 9.8 min on 16 vCPUs (AMD EPYC).", "Together these used 3.7 vCPU-hours."]}}